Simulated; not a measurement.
{"material": "Ba on AlGaN₂(10-10)", "family": "contacts to nitride semiconductors", "design": {"semiconductor": "AlGaN2", "face": "(10-10)", "contact": "Ba"}, "name": "Ba on AlGaN₂(10-10)", "semiconductor": "AlGaN2", "semiconductor_face": "(10-10)", "contact": "Ba", "contact_structure": "bcc", "contact_space_group": "Im-3m", "spin": "none, so any magnetic order is left out", "terminating_element": null, "segregated_element": null, "method": "Periodic cells of alternating semiconductor and contact, each with two interfaces and its own orientation of the contact, which takes the strain. The learned potential PET-MAD chose each cell's endings and arrangement. Our DFT code then relaxed all but the semiconductor's middle in r²SCAN (PAW, 480 eV). A barrier joins r²SCAN's Fermi level to the bulk's HSE06 band edges through the electrostatic potential in that middle, with spin–orbit coupling in the valence edge. It is the named face's, and the interface energy is the mean of that face's and the opposite one's. The interface energy is against the bulk semiconductor and the strained contact, whose strain energy is the learned potential's, at the chemical potentials given, which are in the middle of any range that is left free, and against the pure element for any added atoms. That with no reservoir has each cell at the potentials that favour it least, of those that the two crystals allow with the difference between the two mixed elements held as given. A relaxation has settled once its forces are under 0.12 eV/Å and the next step promises under 0.03 eV, or once they are under 0.35 eV/Å and two steps have gained under 0.03 eV.", "check_against_measurements": {"summary": "This method failed its comparison with measurements on such contacts. Against published electron barriers of 13 contacts on GaN and AlN, it was 1.16 eV off (root mean square), though studies of n-type and p-type layers differ by more than that among themselves. Within one study, the difference between two contacts was 1.00 eV off, which is worse than the 0.42 eV of predicting none. AlGaN₂, BN, most compounds and interface energies are unchecked. That comparison came before the search was made to favour stoichiometric faces, and a rerun of most of its cases was still worse than predicting none. The calculated gaps of GaN and AlN are 3.15 and 5.61 eV, against a measured 3.43 (Liu et al., MRS Proceedings) and 6.02 (Physical Review B 82, 075208, 2010). So these values are this method's, and aren't known to be a real contact's.", "properties": {}}, "notes": ["with one cell, the barrier is that of the arrangement found, and another search could give a different one", "this face is nonpolar, but the ordered crystal's two sides differ, so the barrier is one side's, and is rough, as the potential's slope in the semiconductor's middle is followed in a straight line to the face", "every interface is clean and at 0 K; the search lets the outer 3 to 4 Å of each crystal mix, which for a reactive metal can take up most or all of the contact, as that may be only 11 Å thick", "the search is short and can miss the lowest arrangement, and the barriers have no image lowering or band bending", "the k-mesh is shifted to leave out the zone's centre, so states at a band's very edge aren't sampled; a negative barrier means that the Fermi level lies in the band, and its size is rough", "VASP supplied the band edges' small steps from the k-mesh to the true extrema, and the spin–orbit shift", "the two mixed elements' chemical potentials differ as the energies of formation of AlN and GaN do, or as nearly as the contact allows", "in choosing the cells, any more or less N than a stoichiometric face has was priced at whichever end of the semiconductor's range of chemical potentials favours it least", "AlGaN₂ is an ordered crystal, which stands for the alloy with equal parts"], "electron_barrier_eV": 1.1, "hole_barrier_eV": 3.08, "hse06_band_gap_eV": 4.18, "interface_energy_J_per_m2": 0.66, "interface_energy_with_no_reservoir_J_per_m2": 0.87, "values_are": "means over the cells", "cells_without_a_result": 0, "barrier_standard_error_eV": 0.27, "barrier_standard_error_is": "from the 0.27 eV by which such a contact's cells usually scatter", "chemical_potentials_against_the_elements_eV": {"Al": -2.6, "Ga": -0.65, "N": -0.65, "Ba": 0.0}, "cells": [{"contact_face": "(100)", "contact_strains_percent": [0.6, -6.9], "area_angstrom2": 48.1, "formula": "Al21Ba14Ga23N46", "electron_barrier_eV": 1.1, "hole_barrier_eV": 3.08, "interface_energy_J_per_m2": 0.66, "rough_electron_barrier_at_the_opposite_face_eV": 1.37, "k_mesh": [6, 4, 1], "largest_force_eV_per_angstrom": 0.273, "relaxation_settled": true, "thickest_mixed_layer_angstrom": 0.0, "contact_atoms": 14, "contact_atoms_over_3.6_angstrom_from_the_semiconductors": 6, "structure_from_the_learned_potential": {"lattice_angstrom": [[0.0, 5.098, 0.0], [-9.436, 0.0, 0.0], [-1.134, -2.397, 36.519]], "species": ["Ba", "Ba", "Ba", "Ba", "Ba", "Ga", "N", "N", "Ga", "Al", "N", "Al", "N", "N", "Al", "N", "Ga", "N", "Ga", "N", "Ga", "Al", "N", "Al", "N", "Al", "N", "Ga", "N", "Ga", "N", "Ga", "N", "Al", "N", "Al", "N", "Al", "N", "Ga", "N", "Ga", "N", "Ga", "N", "Al", "N", "Al", "N", "Al", "N", "Ga", "N", "Ga", "N", "Ga", "N", "Al", "N", "Al", "N", "Al", "N", "Ga", "N", "Ga", "N", "Ga", "N", "Al", "N", "Al", "N", "Al", "N", "Ga", "N", "Ga", "N", "Ga", "N", "Al", "Al", "Al", "N", "N", "N", "Ga", "N", "N", "N", "Ga", "Ga", "Ba", "Ba", "N", "N", "Ba", "Ba", "Ba", "Ba", "Ba", "Ba", "Ba"], "cartesian_positions_angstrom": [[-2.007, 2.546, -15.653], [-6.635, 2.557, -15.42], [-0.211, 5.059, -12.648], [-3.712, 5.018, -12.225], [-7.29, 2.155, -10.842], [-1.593, 2.479, -10.686], [-1.332, 0.58, -10.522], [-5.118, 0.714, -10.364], [-4.187, 2.391, -10.34], [-1.553, 5.088, -8.764], [-1.558, 3.182, -8.754], [-4.772, 5.111, -8.668], [-4.72, 3.216, -8.654], [-7.841, 3.187, -8.627], [-7.875, 4.926, -8.186], [-3.144, 0.572, -7.789], [-0.022, 2.528, -7.777], [-0.028, 0.57, -7.705], [-3.096, 2.545, -7.728], [-6.299, 0.581, -7.651], [-6.262, 2.535, -7.697], [-6.272, 0.0, -5.829], [-6.287, 3.213, -5.904], [-3.142, 0.012, -5.935], [-3.141, 3.21, -5.928], [-9.465, -0.002, -5.858], [-9.437, 3.202, -5.942], [-7.864, 2.55, -4.994], [-7.864, 0.584, -4.994], [-4.718, 2.55, -4.994], [-4.718, 0.584, -4.994], [-1.573, 2.55, -4.994], [-1.573, 0.584, -4.994], [-4.718, 0.012, -3.178], [-4.718, 3.217, -3.178], [-1.573, 0.012, -3.178], [-1.573, 3.217, -3.178], [-7.864, 0.012, -3.178], [-7.864, 3.217, -3.178], [-6.291, 2.55, -2.27], [-6.291, 0.584, -2.27], [-3.145, 2.55, -2.27], [-3.145, 0.584, -2.27], [-9.436, 2.55, -2.27], [-9.436, 0.584, -2.27], [-3.145, 0.012, -0.454], [-3.145, 3.217, -0.454], [-9.436, 0.012, -0.454], [-9.436, 3.217, -0.454], [-6.291, 0.012, -0.454], [-6.291, 3.217, -0.454], [-4.718, 2.55, 0.454], [-4.718, 0.584, 0.454], [-1.573, 2.55, 0.454], [-1.573, 0.584, 0.454], [-7.864, 2.55, 0.454], [-7.864, 0.584, 0.454], [-1.573, 0.012, 2.27], [-1.573, 3.217, 2.27], [-7.864, 0.012, 2.27], [-7.864, 3.217, 2.27], [-4.718, 0.012, 2.27], [-4.718, 3.217, 2.27], [-3.145, 2.55, 3.178], [-3.145, 0.584, 3.178], [-9.436, 2.55, 3.178], [-9.436, 0.584, 3.178], [-6.291, 2.55, 3.178], [-6.291, 0.584, 3.178], [-9.436, 0.012, 4.994], [-9.436, 3.217, 4.994], [-6.291, 0.012, 4.994], [-6.291, 3.217, 4.994], [-3.145, 0.012, 4.994], [-3.145, 3.217, 4.994], [-1.549, 2.547, 5.862], [-1.577, 0.591, 5.877], [-7.863, 2.56, 5.984], [-7.864, 0.583, 5.907], [-4.741, 2.547, 5.861], [-4.715, 0.592, 5.875], [-1.529, 5.1, 7.646], [-4.759, 5.099, 7.642], [-7.863, 5.121, 7.714], [-4.747, 3.216, 7.739], [-1.543, 3.216, 7.742], [-7.863, 3.202, 7.911], [-3.145, 2.453, 8.28], [-3.146, 0.59, 8.568], [-6.274, 0.565, 8.597], [-0.016, 0.565, 8.601], [-6.253, 2.51, 8.84], [-0.035, 2.509, 8.843], [-4.778, 0.344, 10.72], [-1.515, 0.36, 10.736], [-5.893, 2.845, 10.768], [-0.387, 2.844, 10.775], [-7.863, 4.564, 10.826], [-5.537, 2.702, 13.288], [-0.685, 2.709, 13.304], [-3.1, 0.154, 15.741], [-7.84, 0.143, 15.909], [-5.46, 2.699, 18.336], [-0.751, 2.699, 18.429]]}, "structure_relaxed_in_r2scan": {"lattice_angstrom": [[0.0, 5.098, 0.0], [-9.436, 0.0, 0.0], [-1.118, -2.373, 36.774]], "species": ["Ba", "Ba", "Ba", "Ba", "Ba", "Ga", "N", "N", "Ga", "Al", "N", "Al", "N", "N", "Al", "N", "Ga", "N", "Ga", "N", "Ga", "Al", "N", "Al", "N", "Al", "N", "Ga", "N", "Ga", "N", "Ga", "N", "Al", "N", "Al", "N", "Al", "N", "Ga", "N", "Ga", "N", "Ga", "N", "Al", "N", "Al", "N", "Al", "N", "Ga", "N", "Ga", "N", "Ga", "N", "Al", "N", "Al", "N", "Al", "N", "Ga", "N", "Ga", "N", "Ga", "N", "Al", "N", "Al", "N", "Al", "N", "Ga", "N", "Ga", "N", "Ga", "N", "Al", "Al", "Al", "N", "N", "N", "Ga", "N", "N", "N", "Ga", "Ga", "Ba", "Ba", "N", "N", "Ba", "Ba", "Ba", "Ba", "Ba", "Ba", "Ba"], "cartesian_positions_angstrom": [[-1.981, 2.562, -15.809], [-6.647, 2.659, -15.579], [-0.23, 5.054, -12.624], [-3.77, 5.039, -12.243], [-7.296, 2.095, -10.866], [-1.58, 2.504, -10.704], [-1.404, 0.606, -10.524], [-5.096, 0.784, -10.336], [-4.191, 2.451, -10.338], [-1.565, 5.103, -8.773], [-1.556, 3.198, -8.743], [-4.765, 5.143, -8.667], [-4.704, 3.25, -8.626], [-7.84, 3.191, -8.622], [-7.876, 4.957, -8.269], [-3.14, 0.595, -7.768], [-0.02, 2.536, -7.785], [-0.032, 0.575, -7.708], [-3.091, 2.562, -7.735], [-6.304, 0.592, -7.649], [-6.257, 2.549, -7.707], [-6.278, 0.005, -5.847], [-6.286, 3.215, -5.891], [-3.142, 0.018, -5.944], [-3.14, 3.215, -5.915], [-9.461, 0.002, -5.878], [-9.439, 3.204, -5.929], [-7.864, 2.55, -4.994], [-7.864, 0.584, -4.994], [-4.718, 2.55, -4.994], [-4.718, 0.584, -4.994], [-1.573, 2.55, -4.994], [-1.573, 0.584, -4.994], [-4.718, 0.012, -3.178], [-4.718, 3.217, -3.178], [-1.573, 0.012, -3.178], [-1.573, 3.217, -3.178], [-7.864, 0.012, -3.178], [-7.864, 3.217, -3.178], [-6.291, 2.55, -2.27], [-6.291, 0.584, -2.27], [-3.145, 2.55, -2.27], [-3.145, 0.584, -2.27], [-9.436, 2.55, -2.27], [-9.436, 0.584, -2.27], [-3.145, 0.012, -0.454], [-3.145, 3.217, -0.454], [-9.436, 0.012, -0.454], [-9.436, 3.217, -0.454], [-6.291, 0.012, -0.454], [-6.291, 3.217, -0.454], [-4.718, 2.55, 0.454], [-4.718, 0.584, 0.454], [-1.573, 2.55, 0.454], [-1.573, 0.584, 0.454], [-7.864, 2.55, 0.454], [-7.864, 0.584, 0.454], [-1.573, 0.012, 2.27], [-1.573, 3.217, 2.27], [-7.864, 0.012, 2.27], [-7.864, 3.217, 2.27], [-4.718, 0.012, 2.27], [-4.718, 3.217, 2.27], [-3.145, 2.55, 3.178], [-3.145, 0.584, 3.178], [-9.436, 2.55, 3.178], [-9.436, 0.584, 3.178], [-6.291, 2.55, 3.178], [-6.291, 0.584, 3.178], [-9.436, 0.012, 4.994], [-9.436, 3.217, 4.994], [-6.291, 0.012, 4.994], [-6.291, 3.217, 4.994], [-3.145, 0.012, 4.994], [-3.145, 3.217, 4.994], [-1.554, 2.55, 5.874], [-1.575, 0.597, 5.862], [-7.863, 2.562, 5.993], [-7.863, 0.59, 5.892], [-4.736, 2.55, 5.875], [-4.716, 0.597, 5.863], [-1.533, 5.112, 7.644], [-4.756, 5.112, 7.645], [-7.862, 5.134, 7.713], [-4.738, 3.229, 7.724], [-1.551, 3.228, 7.725], [-7.862, 3.218, 7.89], [-3.145, 2.468, 8.33], [-3.144, 0.598, 8.545], [-6.275, 0.579, 8.572], [-0.014, 0.578, 8.57], [-6.246, 2.515, 8.827], [-0.039, 2.515, 8.826], [-4.779, 0.363, 10.733], [-1.501, 0.36, 10.727], [-5.882, 2.849, 10.725], [-0.393, 2.844, 10.726], [-7.858, 4.518, 10.836], [-5.531, 2.709, 13.306], [-0.746, 2.698, 13.298], [-3.089, 0.185, 15.976], [-7.829, 0.213, 16.133], [-5.501, 2.755, 18.579], [-0.646, 2.756, 18.603]]}}], "notes_on_the_results": {"notes": ["the search could add or remove atoms at the chemical potentials given, as if from a reservoir, and the interface energy includes what that gained; had the two crystals been their only source, with pure elements left over or the alloy's proportions shifted, the same cells would give 0.87 J/m², or less if those elements reacted in turn"]}, "run_times": ["structure search with the learned potential PET-MAD (104 atoms): 551 s on 16 vCPUs (AMD EPYC).", "r²SCAN relaxation in our DFT code (104 atoms): 498 s on 16 vCPUs (Intel Xeon).", "r²SCAN single point in our DFT code (104 atoms): 639 s on 16 vCPUs (Intel Xeon)."]}